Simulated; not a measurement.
{"formula": "Cu2MgMn3O8", "space_group": "P4_332", "property": "magnetic ground state among collinear orders", "method": {"name": "r²SCAN+U (U = 1.7 eV on Mn)", "program": "dft", "known_error": "On oxides and halides with a U in our tests, it told rightly whether a magnet has a net moment or is an antiferromagnet in 158 of 184, missed measured ordered moments by 0.3 μB on average, and gave an order to 10 of 11 that really have none. Its competing phases and elements may have used any of our builds. Put on one zero, their energies agreed within 0.13 meV per atom in nine of ten, but about one magnetic run in fifty ended in another state."}, "notes": ["The moments are spins alone, and a site's is that within a sphere whose radius is about 0.4 of its atom's shortest bond.", "A label such as O1 counts that element's sites, in the structure's order.", "r²SCAN binds monovalent Cu in oxides too weakly against divalent Cu and the metal, by about 0.1 eV for each Cu atom in our test against measurement. So it makes Cu₂O unstable against CuO and Cu, though the real one is stable."], "caution": "Some of these results are doubtful; see the notes after them.", "values": {"magnetic_order": "ferrimagnetic", "kind_of_order_is_decided_in_this_method": true, "net_moment_μB_per_formula_unit": 9.0, "magnetisation_T": 0.74, "site_moments_μB": {"Cu": -0.32, "Mn": 2.94, "O1": -0.07, "O2": -0.06}, "list_of_orders": [{"order": "parallel spins on Mn with Cu opposed", "energy_meV_per_magnetic_atom": 0}, {"order": "spins opposed in 1/6 of the Mn–Mn pairs at 2.91 Å, 1/3 at 5.06 Å and 2/3 at 5.12 Å", "energy_meV_per_magnetic_atom": 25}, {"order": "spins opposed in 1/4 of the Mn–Mn pairs at 2.91 Å, half at 5.06 Å and half at 5.12 Å", "energy_meV_per_magnetic_atom": 33}, {"order": "spins opposed in 1/3 of the Mn–Mn pairs at 2.91 Å, 2/3 at 5.06 Å and 1/3 at 5.12 Å", "energy_meV_per_magnetic_atom": 33}]}, "measured": ["Measured on CuMg0.5Mn1.5O4 (alloy, spinel, Fd-3m): saturation moment per atom 0.546 μB (4.2 K, treated at 700 C in N2, cooled very slowly).", "Measured on CuMg0.5Mn1.5O4 (alloy, spinel, Fd-3m): saturation moment per atom 0.489 μB (4.2 K, treated at 900 C in O2, cooled very slowly)."], "structure": {"cell": {"a": 8.292}, "sites": [["Cu", "8c", 0.5041, 0.5041, 0.5041], ["Mg", "4a", 0.125, 0.125, 0.125], ["Mn", "12d", 0.125, 0.6218, 0.6282], ["O", "8c", 0.3647, 0.3647, 0.3647], ["O", "24e", 0.1027, 0.877, 0.1083]], "relaxed_in": "r²SCAN+U (U = 1.7 eV on Mn)", "starting_structure": "a calculated one from the Materials Project"}, "ground_state": {"method": "r²SCAN+U", "program": "dft", "energy_above_hull_meV_per_atom": 4}, "notes_on_the_results": {"notes": ["By their coarse meshes of k-points, the list's energies can be several meV off.", "This is the lowest state found from 13 collinear starts. The list's distances and energies, per Mn, are from rougher runs with fewer k-points, on the structure relaxed from parallel spins. With the two compared states relaxed and with the full k-points, the best other state whose large spins aren't parallel lies 23 meV per Mn higher. The list leaves out further states, from +37 up.", "The electrons with a U may settle in several states, and this is the lowest that a search found in this cell.", "The crystal has moments on Cu, which has no U, and in our tests on such compounds so narrow a gap in r²SCAN+U was typically a seventh of HSE06's."]}}